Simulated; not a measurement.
{"formula": "Gd2O3", "space_group": "C2/m", "property": "core-level binding energy in X-ray photoemission", "of": {"line": "O 1s"}, "method": {"name": "HSE06 without the valence electrons' spin–orbit coupling, with a core electron taken out of one atom in a supercell of 90 atoms, and the valence electrons relaxed (ΔSCF)", "program": "dft", "known_error": "In our tests without moments, this calculation in HSE06 missed 25 measured lines of B to Ti by 0.45 eV on average, mostly on the low side."}, "notes": ["The spins were started in the crystal's antiferromagnetic order.", "The hole leaves the supercell charged. The DFT code adds 0.36 eV for its periodic images, with the electrons' permittivity of 4.8 to 5.0 that it gives in PBEsol.", "Counted from the valence band's top, an energy tells as much of that top as of the atom's charge, and a spectrum that is counted from the Fermi level would lie higher.", "The sites of O are numbered as the structure lists them, and a value without a site is the mean over its atoms.", "The energies are the calculation's own, with no measured line to set their scale. In the supercell, the DFT code's search for a lower state of the electrons was off. Satellites, vibrations and surfaces are left out.", "The remaining notes are on the crystal's structure and ground state.", "A real form can lie above another if it is made at high pressure or temperature. DFT can also misrank two forms, as r²SCAN puts rutile above anatase, and hcp Co above bcc.", "The gap in r²SCAN is typically 20 to 30% too narrow, by our tests.", "r²SCAN can choose the wrong magnetic order, or give one to a crystal that really has none."], "caution": "The crystal's structure or ground state is in some doubt; see the notes after the results.", "values": {"binding_energy_from_the_valence_band_top_eV": 526.03, "binding_energy_from_the_valence_band_top_by_site_eV": {"O1": 526.0, "O2": 526.15, "O3": 525.89, "O4": 526.15, "O5": 525.92}, "counted_from": "the valence band's top"}, "structure": {"cell": {"a": 14.123, "b": 3.563, "c": 8.756, "beta": 100.09}, "sites": [["Gd", "4i", 0.1349, 0, 0.4883], ["Gd", "4i", 0.1905, 0, 0.1377], ["Gd", "4i", 0.4669, 0, 0.1871], ["O", "2a", 0, 0, 0], ["O", "4i", 0.0281, 0, 0.6565], ["O", "4i", 0.2954, 0, 0.3754], ["O", "4i", 0.3249, 0, 0.0288], ["O", "4i", 0.3719, 0, 0.7165]], "relaxed_in": "r²SCAN", "starting_structure": "a calculated one from the Materials Project"}, "ground_state": {"method": "r²SCAN", "program": "dft", "energy_above_hull_meV_per_atom": 21, "magnetic_order": "antiferromagnetic"}, "notes_on_the_results": {"notes": ["The same calculation in plain r²SCAN gives a mean of 527.53 eV. Part of that difference is the core's own, and alike in all of the element's crystals.", "The remaining notes are on the crystal's structure and ground state.", "The crystal lies 21 meV per atom above another structure of this formula, a measured one (COD 4004084) in space group Ia-3."]}, "run_times": {"this_property": ["HSE06 single point (30 atoms, 12 k-points, spin-polarised): 33 s on 16 vCPUs (AMD EPYC).", "PBEsol DFPT permittivity and Born charges with their ground state (30 atoms, 24 k-points, 64-point k-mesh for the field's response in a reduced basis, spin-polarised): 4.6 min on 16 vCPUs (AMD EPYC).", "pydefect, image-charge correction: 2 s on 4 vCPUs (AMD EPYC).", "HSE06 ΔSCF core-level binding energy from a ground state and a core-hole run, 5 runs (90 atoms, 4 k-points, spin-polarised): 37 to 84 min each on 32 vCPUs, summing to 4.9 h.", "r²SCAN single point (30 atoms, 12 k-points, spin-polarised): 11 s on 4 vCPUs (AMD EPYC).", "r²SCAN ΔSCF core-level binding energy from a ground state and a core-hole run, 5 runs (90 atoms, 4 k-points, spin-polarised): 2.7 to 5.7 min each on 16 vCPUs (AMD EPYC), summing to 21 min.", "Together these used 165 vCPU-hours."]}}